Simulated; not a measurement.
{"formula": "DyNiGe", "space_group": "Pnma", "property": "electric field gradients and quadrupole couplings", "method": {"name": "r²SCAN", "program": "our DFT code", "known_error": "In our tests on 74 crystals, 83 quadrupole couplings of various elements lay typically 10% from the measured ones, and within 25% four times in five, though small ones can be far off."}, "notes": ["The gradients are for atoms at rest. Vzz is the tensor's principal value of largest size. A coupling is the size of eQVzz/h, for the isotope's tabulated quadrupole moment Q (Stone, IAEA, INDC(NDS)-0833, 2021).", "The gradient at Ni is less sure than the known error says. In our repeats of gradients over 0.3 × 10²¹ V/m² that passed our other checks, our DFT code's and VASP's sizes differed by over a quarter at 17 of 48 sites of Ni and 12 of 44 of Ir, against 4% of all others.", "In our tests on five metals of lanthanides with 4f in the core, each relaxed in both codes, our DFT code's and VASP's gradients at atoms other than the lanthanide and Pt differed by up to a quarter, and small ones and their asymmetries by more.", "Any hyperfine field from the 4f moments of Dy is left out.", "The remaining notes are on the crystal's structure and ground state.", "Dy is calculated as trivalent, with its 4f electrons held in the core, so their moment and levels are left out. Its PAW file is pslibrary's, regenerated with an added f projector that was set by agreement with VASP."], "caution": "Some of these results are doubtful; see the notes after them.", "values": {"sites": {"Dy": {"Vzz_1e21_V_per_m2": null}, "Ni": {"Vzz_1e21_V_per_m2": 3.09, "asymmetry": 0.8, "isotope": "61Ni", "quadrupole_coupling_size_MHz": 12.1, "highest_NQR_line_MHz": 6.67}, "Ge": {"Vzz_1e21_V_per_m2": 6.52, "asymmetry": 0.26, "Vzz_axis": "at 82° to its shortest bond (to Ni)", "isotope": "73Ge", "quadrupole_coupling_size_MHz": 30.9, "highest_NQR_line_MHz": 5.12}}}, "structure": {"cell": {"a": 6.907, "b": 4.204, "c": 7.219}, "sites": [["Dy", "4c", 0.0084, 0.25, 0.2072], ["Ni", "4c", 0.3086, 0.25, 0.9189], ["Ge", "4c", 0.1975, 0.25, 0.5891]], "relaxed_in": "r²SCAN", "starting_structure": "a calculated one from the Materials Project"}, "ground_state": {"method": "r²SCAN", "program": "our DFT code", "energy_above_hull_meV_per_atom": 0, "magnetic_order_without_4f_moments": "none"}, "notes_on_the_results": {"notes": ["In 10²¹ V/m², Vzz comes out as +3.84 (asymmetry 0.62) at Dy. That isn't given as a value, since the 4f electrons are frozen as a round shell, which leaves out their own gradient.", "By Löwdin's projections, Ge's p orbital along the axis of Vzz holds 1.06 electrons, and the two across it 1.13 each on average. These counts move charge from anions to cations, so they compare only between sites with like neighbours, and to about 0.03 electron. In our tests an imbalance of under 0.2 electron followed the gradient poorly.", "At Ni, a coarser mesh of k-points may change the gradient by up to a quarter, or by 0.04 × 10²¹ V/m² where it is small.", "Where the asymmetry is near 1, Vzz's sign and axis say little.", "The remaining notes are on the crystal's structure and ground state.", "Learned potentials relaxed some other structures of this formula and put them higher, and DFT didn't calculate them, so one may still be lower."]}, "run_times": {"this_property": ["Our DFT code, r²SCAN single point with electric field gradients (12 atoms, 924 k-points): 21 s on 16 vCPUs (AMD EPYC).", "Our DFT code, r²SCAN single point with electric field gradients (12 atoms, 400 k-points): 40 s on 4 vCPUs (AMD EPYC).", "Our DFT code, r²SCAN single point (12 atoms, 400 k-points): 60 s on 4 vCPUs (AMD EPYC).", "Together these used 12 vCPU-minutes."]}}